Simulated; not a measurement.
{"formula": "Cs4CaCl6", "space_group": "R-3c", "property": "refractive index and optical absorption", "method": {"name": "r²SCAN+rVV10 by independent particles, moved to HSE06's gap, without excitons, local fields, phonons or spin–orbit coupling", "program": "dft", "known_error": "In our tests on 54 crystals with direct gaps over 1.2 eV, it missed the refractive index measured below the gap by 3% on average, while Abbe numbers were about a quarter too high, and absorption near the edge was often only half the measured."}, "notes": ["The onsets rest on HSE06's gap, which is too narrow in such halides, and leave out excitons, which lower a real edge and so take back part of that error. In our tests on five, that gap lay from 1.5 eV under the measured edge of absorption to 0.3 above it.", "The remaining notes are on the crystal's structure and ground state.", "The gap of a halide in r²SCAN+rVV10 is typically 25 to 35% too narrow, by our tests."], "caution": "Some of these results are doubtful; see the notes after them.", "structure": {"cell": {"a": 12.896, "c": 16.521}, "sites": [["Cs", "6a", 0, 0, 0.25], ["Cs", "18e", 0.3671, 0, 0.25], ["Ca", "6b", 0, 0, 0], ["Cl", "36f", 0.0231, 0.1839, 0.4037]], "relaxed_in": "r²SCAN+rVV10", "starting_structure": "a calculated one from the Alexandria database"}, "values": {"refractive_index_at_long_wavelengths": 1.62, "electronic_permittivity": 2.62, "refractive_index_at_589_nm": 1.64, "refractive_index_at_589_nm_by_polarisation": {"across c": 1.63, "along c": 1.64}, "birefringence_at_long_wavelengths": 0.009, "birefringence_at_589_nm": 0.01, "abbe_number": 49, "onset_of_direct_absorption_at_1_per_μm_eV": 6.38, "onset_above_band_gap_eV": 0.03, "onset_of_direct_absorption_at_10_per_μm_eV": 7.06, "direct_absorption_at_589_nm_per_μm": 0, "efficiency_of_an_ideal_solar_cell_0.5_μm_thick_by_direct_absorption_percent": 0.0}, "ground_state": {"method": "r²SCAN+rVV10", "program": "dft", "energy_above_hull_meV_per_atom": 10, "magnetic_order": "none"}, "notes_on_the_results": {"notes": ["Every transition is moved up by 0.81 eV, which makes the least direct gap 6.36 eV, as in HSE06. That is also its band gap.", "The transition across r²SCAN+rVV10's least direct gap, at Γ, is allowed: its Kane energy 2|p|²/m is 2.93 eV, as a mean over polarisations (4.4 across c and 0.00 along c). That is summed over the 2 transitions within about 0.03 eV of the lowest. Another strong transition lies only 0.03 eV higher, and isn't counted.", "The polarisations' onsets lie close together: their spread, from where one reaches 1 per μm to where all do, is 0.04 eV.", "Up to 13 eV, the mean ε₂, smoothed by 0.1 eV, has a peak of 3.9 at 9.6 eV.", "Spin–orbit coupling, which is left out, narrows the band gap by 0.05 eV, and may move the onsets by as much."]}, "run_times": {"this_property": ["HSE06 single point (22 atoms, 2×2×2 k-mesh): 18 s on 32 vCPUs (Intel Xeon).", "r²SCAN+rVV10 single point with independent-particle optics (22 atoms, 3×3×3 k-mesh, 244 bands, k·p interpolation between the k-points): 2.8 min on 4 vCPUs (Intel Xeon).", "r²SCAN+rVV10 single point with independent-particle optics (22 atoms, 3×3×3 k-mesh, 1 k-point for the optics, 91 empty bands): 80 s on 4 vCPUs (Intel Xeon).", "Together these used 26 vCPU-minutes."]}}